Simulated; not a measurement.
{"material": "amorphous Zn₈₀Si₂₀ oxide", "family": "amorphous oxide semiconductors", "design": {"base": "Zn", "second": "Si", "second_percent": 20, "third": null, "third_percent": 0, "fourth": null, "fourth_percent": 0}, "nominal_atomic_percent": {"O": 54.55, "Si": 9.09, "Zn": 36.36}, "method": "One cell of this glass, which learned potentials quenched from the melt and DFT then relaxed. One cell's values scatter about the glass's. Springs kept the hot anions from pairing. So fast a quench leaves more disorder than a real glass has, and the composition may really crystallise or unmix. VASP then calculated the cells in r²SCAN+rVV10 at one k-point, without spin. A cell counts as relaxed if no force is over 0.15 eV/Å. A learned potential proposes how the ions follow a strain or a field, and directions in which it slides are pinned. That can leave one cell's modulus a fifth too high. The moduli are Voigt's averages, an upper bound. Neighbours are counted within 1.32 times the cation's usual distance to its three nearest anions, and their means are over the cations. The mean bond length averages each kind of bond's median. The formation energy is from the elements' crystals and molecules, whose runs had their own cutoff and k-meshes, with no correction. The electrons' responses are plain r²SCAN's. ε∞ is from our DFT code, by perturbation theory on a 3×3×3 mesh, with the cells as VASP had relaxed them. The ions' part of κ is VASP's, with Born charges from a finite field at one k-point. The spectrum is VASP's, of independent electrons on a 3×3×3 mesh, with the empty bands raised by HSE06's shift. Tauc's line is fitted where α is 30,000 to 200,000 per cm, and no gap is given where it ends well below the cells' lowest transitions. The index is at 633 nm, from our DFT code's ε∞, with that spectrum's dispersion.", "check_against_measurements": {"summary": "Against measurements on dense films and bulk glasses of oxides and oxynitrides, this method's mean error, and its root-mean-square error in a change, were: density 1% low and 5% (45 cases); Young's modulus 18% low and 21% (29 cases); index 1% high and 3% (34 cases); dielectric constant κ 3% low and 37% (76 cases); Tauc gap 13% low and 23% (31 cases, and 1 with no value). Over amorphous materials of all sorts, they were 1% high and 2% for 50 bond lengths, and 1% high and 13% for 53 coordination numbers. No formation energy or thermal conductivity was compared. Those cases had ε∞ from VASP's finite field at one k-point, so the index and κ with our DFT code's ε∞ haven't been compared with measurements.", "properties": {"density": {"bar": "met", "least_change_taken_as_resolved": "12%"}, "Young's modulus": {"bar": "missed, with an error in a change of 21% (23% among films), against a bar of 11% and 64% for predicting no change", "least_change_taken_as_resolved": "26%"}, "refractive index": {"bar": "missed, with an error in a change of 4.1% among films, against a bar of 3.5% and 19% for predicting no change", "least_change_taken_as_resolved": "7%"}, "dielectric constant κ": {"bar": "missed, with an error in a change of 37% (45% among films), against a bar of 15% and 90% for predicting no change", "least_change_taken_as_resolved": "57%"}, "mean bond length": {"bar": "missed, with an error in a change of 2.7% among films, against a bar of 2% and 22% for predicting no change", "least_change_taken_as_resolved": "4%"}, "mean coordination number": {"bar": "missed, with an error in a change of 13% (15% among films), against a bar of 10% and 69% for predicting no change", "least_change_taken_as_resolved": "17%"}}}, "atoms_in_the_cell": {"O": 54, "Si": 9, "Zn": 36}, "density_g_per_cm3": 4.888, "youngs_modulus_gpa": 91.256, "mean_coordination": 4.2, "mean_bond_length_angstrom": 1.919, "formation_energy_ev_per_atom": -1.945, "static_dielectric_constant": 10.467, "refractive_index": 1.92, "bulk_modulus_gpa": 114.117, "shear_modulus_gpa": 33.385, "electronic_dielectric_constant": 3.562, "hse06_gap_between_levels_at_gamma_ev": 3.093, "failures": [], "structure_from_the_learned_potential": {"cubic_cell_side_angstrom": 10.605, "positions_angstrom": {"O": [[2.732, 3.364, 9.952], [1.036, 0.736, 9.736], [2.018, 7.422, 7.967], [9.577, 2.417, 1.276], [10.0, 5.347, 9.837], [10.562, 9.585, 4.717], [6.157, 9.819, 8.798], [8.923, 6.183, 4.21], [3.309, 9.144, 0.113], [10.309, 0.912, 6.576], [0.852, 8.202, 2.396], [7.924, 7.805, 10.193], [2.857, 2.203, 7.341], [8.903, 10.329, 0.878], [5.869, 10.014, 1.188], [3.697, 5.36, 7.926], [3.097, 8.752, 4.206], [8.004, 4.175, 8.44], [4.755, 4.16, 0.701], [4.581, 7.956, 7.554], [7.434, 1.887, 6.69], [6.142, 6.042, 4.694], [8.289, 9.848, 5.923], [4.863, 4.053, 3.417], [3.501, 6.637, 5.739], [6.511, 1.899, 1.442], [0.493, 8.506, 10.243], [7.209, 7.207, 6.994], [2.819, 6.191, 3.304], [4.142, 1.444, 0.474], [5.337, 3.873, 6.025], [10.361, 8.961, 7.339], [7.314, 3.73, 4.083], [2.777, 10.238, 7.801], [2.772, 6.034, 0.62], [6.098, 9.116, 4.684], [10.01, 2.65, 4.246], [5.431, 2.852, 9.18], [4.734, 0.502, 6.245], [5.347, 7.011, 9.98], [4.481, 0.918, 3.019], [7.659, 0.579, 3.787], [2.112, 3.122, 2.344], [5.809, 6.872, 1.99], [0.128, 4.962, 2.258], [2.243, 3.579, 5.044], [8.201, 1.356, 9.441], [10.455, 3.24, 8.242], [1.19, 0.332, 2.105], [2.372, 0.729, 5.217], [8.309, 8.598, 3.438], [9.873, 5.665, 7.197], [7.561, 4.522, 0.776], [1.054, 7.005, 5.01]], "Si": [[2.591, 7.235, 4.505], [7.614, 9.678, 4.413], [5.918, 4.447, 4.629], [9.582, 4.619, 8.418], [5.262, 0.844, 1.583], [3.392, 6.871, 7.367], [4.267, 2.948, 10.322], [3.175, 0.738, 6.673], [9.943, 9.976, 6.141]], "Zn": [[4.488, 10.176, 4.467], [9.708, 7.302, 9.943], [7.423, 9.913, 10.311], [6.901, 6.299, 0.366], [7.322, 2.97, 10.072], [7.184, 7.026, 3.336], [9.079, 1.827, 7.793], [0.907, 2.141, 5.473], [4.196, 9.388, 8.905], [8.179, 2.093, 4.916], [10.426, 9.421, 1.412], [6.594, 7.786, 8.642], [1.161, 9.49, 8.676], [4.234, 5.683, 2.119], [1.584, 9.915, 3.713], [2.348, 0.223, 0.546], [6.426, 3.381, 7.515], [5.687, 7.579, 5.895], [10.186, 7.687, 3.765], [9.886, 1.111, 10.394], [6.322, 3.736, 2.059], [1.903, 7.719, 0.783], [4.009, 5.648, 9.812], [8.253, 1.118, 2.039], [1.545, 2.348, 8.773], [4.958, 8.309, 0.877], [8.424, 6.29, 6.029], [1.827, 4.397, 0.923], [6.437, 0.329, 7.277], [1.585, 4.705, 3.601], [9.505, 4.365, 0.907], [9.442, 4.435, 3.737], [0.457, 2.097, 2.511], [3.44, 2.541, 3.634], [3.408, 3.949, 6.571], [0.481, 7.165, 6.868]]}}, "structure_relaxed_by_dft": {"cubic_cell_side_angstrom": 10.564, "positions_angstrom": {"O": [[2.697, 3.344, 9.915], [1.034, 0.724, 9.681], [2.003, 7.381, 7.958], [9.55, 2.423, 1.261], [9.98, 5.337, 9.788], [10.537, 9.543, 4.704], [6.131, 9.798, 8.773], [8.884, 6.153, 4.17], [3.302, 9.119, 0.122], [10.296, 0.893, 6.573], [0.875, 8.167, 2.403], [7.901, 7.793, 10.158], [2.851, 2.197, 7.311], [8.874, 10.292, 0.9], [5.858, 9.97, 1.202], [3.705, 5.337, 7.908], [3.101, 8.716, 4.202], [7.951, 4.18, 8.434], [4.739, 4.139, 0.676], [4.558, 7.946, 7.519], [7.41, 1.894, 6.676], [6.122, 6.021, 4.69], [8.258, 9.817, 5.891], [4.83, 4.031, 3.404], [3.487, 6.593, 5.725], [6.49, 1.905, 1.421], [0.497, 8.488, 10.214], [7.194, 7.198, 6.967], [2.823, 6.162, 3.288], [4.122, 1.427, 0.468], [5.302, 3.842, 6.003], [10.301, 8.9, 7.326], [7.285, 3.721, 4.061], [2.767, 10.189, 7.744], [2.758, 6.008, 0.611], [6.08, 9.06, 4.644], [9.953, 2.621, 4.23], [5.401, 2.806, 9.128], [4.735, 0.511, 6.208], [5.333, 6.995, 9.936], [4.466, 0.924, 3.012], [7.599, 0.587, 3.764], [2.109, 3.117, 2.342], [5.788, 6.823, 1.984], [0.126, 4.968, 2.244], [2.191, 3.584, 5.05], [8.161, 1.32, 9.414], [10.398, 3.217, 8.204], [1.182, 0.333, 2.092], [2.381, 0.749, 5.165], [8.299, 8.572, 3.399], [9.824, 5.621, 7.141], [7.533, 4.507, 0.776], [1.05, 6.958, 4.994]], "Si": [[2.588, 7.199, 4.488], [7.587, 9.641, 4.379], [5.882, 4.43, 4.615], [9.535, 4.601, 8.382], [5.247, 0.843, 1.58], [3.384, 6.844, 7.35], [4.235, 2.924, 10.267], [3.173, 0.74, 6.631], [9.908, 9.924, 6.125]], "Zn": [[4.481, 10.134, 4.439], [9.679, 7.29, 9.877], [7.402, 9.892, 10.278], [6.887, 6.275, 0.354], [7.275, 2.932, 10.052], [7.164, 6.995, 3.31], [9.043, 1.788, 7.771], [0.887, 2.137, 5.466], [4.182, 9.369, 8.885], [8.119, 2.085, 4.902], [10.393, 9.378, 1.415], [6.575, 7.773, 8.607], [1.166, 9.444, 8.638], [4.218, 5.641, 2.099], [1.591, 9.874, 3.689], [2.344, 0.24, 0.538], [6.394, 3.392, 7.495], [5.658, 7.56, 5.874], [10.147, 7.647, 3.745], [9.86, 1.089, 10.362], [6.302, 3.738, 2.058], [1.911, 7.694, 0.787], [4.011, 5.623, 9.783], [8.235, 1.135, 2.041], [1.522, 2.336, 8.722], [4.951, 8.274, 0.879], [8.365, 6.25, 5.983], [1.8, 4.385, 0.918], [6.412, 0.341, 7.256], [1.564, 4.701, 3.595], [9.468, 4.364, 0.892], [9.384, 4.399, 3.709], [0.462, 2.09, 2.505], [3.404, 2.521, 3.652], [3.378, 3.951, 6.552], [0.475, 7.112, 6.846]]}}, "run_times": ["melt and quench on the learned potential PET-MAD-S 1.6, 6 runs (99 atoms): 2,000 to 5,266 s each on 16 vCPUs (Intel Xeon).", "r²SCAN response to a field in our DFT code, 4 runs (99 atoms): 23 to 25 s each on one H100."]}